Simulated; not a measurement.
{"formula": "ScFe2", "space_group": "P6_3/mmc", "property": "relaxed structure and ground state", "method": {"name": "PBEsol", "program": "dft", "in_general": "The crystal is relaxed with density functional theory in a plane-wave PAW code, using PBEsol, a GGA functional, with spin. DFT starts from a learned potential's guess (PET-MAD or PET-OMat) where that lies near the starting structure, and from the starting structure too where the guess goes far. A few collinear magnetic orders are tried wherever a moment survives, and the relaxation keeps the starting symmetry unless such an order lowers it. All this is at 0 K, for perfectly ordered crystals, without zero-point energy, spin–orbit coupling, a Hubbard U or long-range dispersion forces."}, "values": {"volume_Å3_per_atom": 13.28, "density_g_per_cm3": 6.53, "formation_energy_eV_per_atom": -0.258, "band_gap_eV": 0.0, "magnetic_order": "ferromagnetic", "net_spin_moment_μB_per_formula_unit": 2.36, "largest_atomic_spin_moment_μB": 1.48}, "structure": {"cell": {"a": 4.822, "c": 7.915}, "sites": [["Sc", "4f", "1/3", "2/3", 0.0628], ["Fe", "2a", 0, 0, 0], ["Fe", "6h", 0.8319, 0.6638, 0.25]], "relaxed_in": "PBEsol", "starting_structure": "a calculated one from the Materials Project", "before_relaxation": {"space_group": "P6_3/mmc", "cell": {"a": 4.988, "c": 8.138}, "sites": [["Sc", "4f", "1/3", "2/3", 0.0633], ["Fe", "2a", 0, 0, 0], ["Fe", "6h", 0.8331, 0.6662, 0.25]]}}, "notes_on_the_results": {"notes": ["Relaxed ScFe₂: space group P6_3/mmc, 12 atoms in the primitive cell, 13.28 Å³ per atom, 6.53 g/cm³", "Neighbours: Sc has 12 Fe at 2.83 Å and 4 Sc at 2.96 Å. Fe1 has 6 Fe at 2.43 Å and 6 Sc at 2.83 Å [icosahedron]. Fe2 has 6 Fe (2 at 2.39 and 4 at 2.43 Å) and 6 Sc at 2.83 Å [icosahedron].", "Formation energy: −0.258 eV per atom, from hcp Sc (space group P6_3/mmc) and hcp Fe (space group P6_3/mmc, antiferromagnetic in PBEsol, unlike the real metal; PBEsol puts this form 37 meV per atom lower than bcc Fe).", "Magnetism: ferromagnetic, with a net moment of 2.36 μB per formula unit (μ₀M = 0.690 T). The moments within atomic spheres, whose radii are about 0.4 of each atom's shortest bond and so grow with it, are Sc −0.29, Fe1 1.31, Fe2 1.48 μB. The opposed moments on Sc are too small to count in the order's name, and over 0.5 μB they would make it ferrimagnetic.", "This is the lowest state found from 16 collinear starts. On the structure relaxed from parallel spins, rougher runs with fewer k-points give the states these energies in meV per Fe, by the share of pairs that are opposed: parallel, 0; none of Fe2–Fe2 at 2.39 Å, half of Fe1–Fe2 at 2.43 Å and all of Fe1–Fe1 at 3.96 Å (0.3 to 1.4 μB on Fe), +40; 2/3 of Fe2–Fe2 at 2.39 Å, none of Fe1–Fe2 at 2.43 Å and none of Fe1–Fe1 at 3.96 Å, +46. With each relaxed and with the full k-points, the best other state (none of Fe2–Fe2 at 2.39 Å, half of Fe1–Fe2 at 2.43 Å and none of Fe1–Fe1 at 3.96 Å) lies 25 meV per Fe higher. The list leaves out further states, from +67 up.", "Band gap (PBEsol): none, so it is a metal. The density of states at the Fermi level, averaged over about 0.1 eV, is 0.90 per eV per atom. Its spin polarisation is 37%, in favour of the majority spin."]}, "run_times": {"this_calculation": ["PBEsol single point, 7 runs (12 atoms, spin-polarised): from 19 s (240 k-points, light settings) to 3.0 min (320 k-points, light settings) on 4 vCPUs (AMD EPYC), summing to 8.9 min.", "PBEsol single point, 8 runs (spin-polarised, light settings): from 44 s (12 atoms, 320 k-points) to 16 min (24 atoms, 160 k-points) on 16 vCPUs, summing to 29 min.", "PBEsol relaxation, 2 runs (12 atoms, 320 k-points, spin-polarised, 6 steps): 14 to 26 s each on 16 vCPUs (AMD EPYC).", "PBEsol single point, 5 runs (12 atoms): from 8 s (320 k-points, light settings) to 44 s (700 k-points, spin-polarised) on 4 vCPUs, summing to 2.5 min.", "PBEsol single point, 2 runs (24 atoms, spin-polarised, light settings): 18 s (120 k-points) and 27 s (160 k-points) on 16 vCPUs.", "PBEsol single point, with its SCF unconverged, 2 runs (12 atoms, 320 k-points, spin-polarised, light settings): 2.7 to 2.8 min each on 4 vCPUs (AMD EPYC).", "PBEsol relaxation (12 atoms, 320 k-points, spin-polarised, 6 steps): 2.2 min on 16 vCPUs (AMD EPYC).", "PBEsol single point with band energies (12 atoms, 700 k-points, bands at 138 k-points, spin-polarised): 13 s on 16 vCPUs (AMD EPYC).", "Together these used 9.8 vCPU-hours."]}}